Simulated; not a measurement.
{"material": "amorphous SiO₂/largely crystalline HfO₂ with an oxide layer of 75% Ge and 25% Ta", "family": "dipole layers between amorphous silica and largely crystalline hafnia", "design": {"dopant": "Ta", "codopant": "Ge", "share": 75}, "added_cations_1e14_per_cm2": {"Ge": 5.44, "Ta": 1.81}, "method": "Learned potentials made this structure. NEP89 quenched the two films, and PET-MAD relaxed them, and then, with every mass set to 25 u, melted the middle of the stack at 5000 K, held it at 3200 K for 4.5 ps, cooled it to 1400 K in 9 ps and then to 100 K, and relaxed it. r²SCAN at 500 eV (PAW, Γ point, dipole correction) then relaxed it for up to 12 steps, towards 0.12 eV/Å. Atoms tagged 0 stayed where the potentials put them, and those tagged 2 moved as one body. The undoped stacks' and crystalline oxides' values were calculated beforehand in the DFT code, with the same PAW files. A threshold shift is the vacuum step of a blank, which is the same stack with a layer of HfO₂, less this stack's.", "check_against_measurements": "This method missed its check: for six elements, differences between mean shifts were 0.32 V off, where 0.25 was allowed and predicting no change gives 0.44. That supports a large change's direction, and not its size. The other quantities are unchecked. No measured shift was compared for Ge.", "limits": "There is no silicon channel, gate metal or fixed charge, and the layer was put at the interface by hand. The potentials have no explicit long-range electrostatics. PET-MAD's energies favour large dipoles more than r²SCAN's do, so it probably exaggerates differences between layers. The slab's free faces can set its gap. The melt's height is fixed by an assumed volume for each oxide, which the added thickness mostly repeats.", "note": "This is one small glass. Its step scatters from glass to glass by 0.6 to 1.2 V, depending on the layer, so only the mean of many is a prediction. A state's shares are as the DFT code divides it among the atoms, and another division would give other shares.", "zero_of_the_shifts": "The blank only adds HfO₂ to HfO₂, which should shift nothing, yet its vacuum step lies 0.26 ± 0.05 V from that of the stack with no layer, for an unknown cause. So the zero of these shifts is unsure by about that much, and those from the blank were mostly more negative than the measured ones. This layer's mean shift is negative from the blank and positive from the stack with no layer, so the calculation doesn't show which way it moves a threshold.", "threshold_shift_of_all_cells_V": {"mean": -0.209, "standard_error": 0.072, "cells": 126, "mean_from_the_stack_with_no_layer": 0.06}, "r2SCAN": {"vacuum_step_hafnia_less_silica_eV": -0.465, "slab_gap_eV": 3.719, "highest_filled_state_shares": {"Si": 0.0, "O": 0.95, "Hf": 0.05, "Ge": 0.0, "Ta": 0.0}, "lowest_empty_state_shares": {"Si": 0.05, "O": 0.55, "Hf": 0.11, "Ge": 0.23, "Ta": 0.07}, "threshold_shift_V": -0.939, "largest_force_left_eV_per_angstrom": 0.089, "dopants": {"Ge": {"effective_coordination_number": 4.32, "oxygen_bond_angstrom": 1.795, "share_of_its_oxygens_on_Si": 0.21, "share_of_its_oxygens_on_Hf": 0.71}, "Ta": {"effective_coordination_number": 4.64, "oxygen_bond_angstrom": 1.901, "share_of_its_oxygens_on_Si": 0.0, "share_of_its_oxygens_on_Hf": 0.89}}, "Si_O_Si_bridges": 45, "oxygens_on_one_Si": 6, "O_O_bonds": 0}, "structure_from_the_learned_potentials": {"cell_angstrom": [10.5, 10.5, 29.0], "elements": "Si O Si O O Si Si O Si O O O O Si O Si O O O O Si O Si O O Si Si Si O O O O Si O O Si O O O Si O O O Si O Si O O O O O O O Si Si O O O O O O O Si Si Si O Si O O Si O O O Hf O O O Hf Hf O Hf O O O O O O O O O O Hf O O O Hf O O O Hf O O O O O Hf O O O Hf O Hf O Hf Hf O Hf O O O O O Hf Hf O Hf Hf O O O Hf O Hf Hf O O Hf O O O Hf O Hf Hf O O O Ge O Ta O Ge O O O Ge Ge O Ge Ge O O O O O Ta O O O", "tags": "0000110001101111111110100001111010101101010011010100110011100000000011001221112122121221222111111121221122212212212212111222111122122112212221111111111111111111111111111", "positions_angstrom": [[4.75, 7.036, 8.496], [2.42, 5.132, 5.75], [0.911, 1.338, 6.015], [9.968, 1.146, 5.246], [8.217, 0.235, 12.156], [7.235, 5.626, 9.211], [4.015, 5.354, 6.128], [6.361, 6.863, 8.706], [9.177, 10.267, 5.679], [10.204, 7.576, 9.633], [6.447, 9.058, 11.332], [8.077, 5.046, 7.849], [8.252, 7.195, 16.687], [4.307, 0.97, 10.986], [6.122, 4.89, 10.239], [9.527, 9.796, 12.477], [2.96, 4.25, 10.1], [1.454, 2.072, 10.493], [4.534, 1.173, 9.385], [1.931, 8.907, 9.408], [1.78, 4.838, 9.141], [4.184, 5.686, 7.737], [3.049, 8.599, 10.555], [8.884, 2.545, 7.961], [4.571, 6.675, 5.34], [6.017, 2.934, 6.103], [1.333, 4.062, 6.344], [6.932, 0.11, 11.163], [2.401, 7.8, 11.794], [9.23, 8.349, 11.798], [3.594, 10.031, 11.123], [9.097, 10.41, 7.319], [0.097, 4.38, 11.514], [2.568, 8.235, 5.359], [3.601, 2.216, 11.768], [8.727, 3.839, 6.988], [0.211, 0.321, 12.018], [7.025, 0.684, 9.624], [7.56, 3.459, 5.898], [9.472, 6.989, 10.947], [10.188, 4.301, 6.351], [5.734, 1.01, 11.783], [1.618, 2.688, 5.509], [0.97, 7.788, 8.712], [1.828, 6.394, 8.747], [0.004, 1.581, 11.007], [4.386, 8.223, 7.436], [9.764, 2.949, 11.598], [6.209, 0.022, 7.355], [9.728, 0.882, 9.774], [0.701, 8.116, 7.177], [10.209, 9.089, 5.159], [0.365, 4.604, 9.915], [2.444, 3.168, 11.193], [6.171, 10.5, 5.725], [0.667, 1.459, 7.615], [8.277, 6.18, 10.28], [5.827, 3.918, 12.618], [4.185, 7.606, 9.906], [5.818, 1.536, 5.264], [7.659, 10.104, 5.149], [1.819, 3.884, 7.865], [4.148, 8.184, 5.813], [5.887, 1.155, 8.465], [1.2, 8.951, 5.873], [4.926, 4.071, 5.711], [9.696, 1.158, 8.205], [5.078, 9.391, 5.224], [10.078, 5.848, 11.977], [5.628, 5.284, 11.788], [1.77, 10.483, 5.885], [5.759, 2.565, 7.674], [1.532, 7.344, 20.004], [4.325, 2.505, 23.426], [0.325, 9.509, 21.838], [8.107, 6.055, 19.062], [6.23, 0.723, 20.1], [5.58, 9.344, 19.718], [6.991, 7.755, 22.324], [3.548, 6.181, 14.994], [4.328, 6.004, 23.425], [3.182, 0.756, 23.848], [6.74, 2.785, 18.168], [5.624, 7.753, 23.796], [10.126, 5.62, 15.107], [0.327, 6.007, 21.838], [5.576, 9.508, 21.84], [1.708, 0.993, 20.165], [0.372, 4.255, 23.793], [8.101, 2.505, 22.035], [8.104, 6.005, 22.033], [1.45, 5.882, 15.917], [6.927, 7.847, 20.225], [9.443, 4.076, 19.836], [6.823, 4.17, 20.287], [5.992, 5.951, 19.666], [6.32, 5.98, 15.211], [9.712, 8.054, 19.097], [8.432, 4.255, 23.846], [10.239, 5.932, 19.741], [5.573, 2.506, 21.839], [3.184, 7.756, 23.847], [4.801, 9.081, 16.167], [1.299, 10.147, 17.731], [0.322, 2.504, 21.835], [9.577, 2.504, 23.423], [3.181, 4.256, 23.851], [3.822, 9.896, 18.989], [5.623, 4.254, 23.795], [9.58, 9.504, 23.426], [6.828, 8.873, 17.976], [9.576, 6.004, 23.423], [0.375, 0.756, 23.795], [8.39, 5.157, 15.725], [1.74, 4.255, 22.322], [2.854, 9.506, 22.036], [0.466, 2.653, 19.707], [5.576, 6.005, 21.838], [0.517, 8.013, 16.139], [8.94, 4.118, 17.226], [1.497, 4.488, 20.111], [8.434, 0.757, 23.85], [4.327, 9.505, 23.425], [6.99, 0.755, 22.325], [4.429, 4.626, 19.622], [1.049, 8.241, 18.092], [6.462, 7.868, 16.05], [3.97, 2.158, 18.488], [2.851, 2.506, 22.037], [2.854, 6.004, 22.036], [2.894, 3.071, 16.647], [5.624, 0.757, 23.797], [1.74, 0.754, 22.321], [2.973, 6.058, 19.138], [9.946, 9.41, 14.001], [8.102, 9.506, 22.042], [1.742, 7.755, 22.322], [9.362, 1.788, 18.919], [8.433, 7.752, 23.85], [0.374, 7.756, 23.794], [6.99, 4.255, 22.322], [0.626, 5.94, 17.941], [5.988, 2.868, 14.206], [5.48, 2.681, 19.695], [6.56, 6.512, 12.341], [1.527, 4.021, 12.246], [3.233, 0.982, 16.361], [6.187, 8.141, 12.818], [7.673, 3.489, 14.799], [2.613, 0.708, 18.524], [4.778, 3.674, 15.63], [4.758, 5.45, 16.115], [3.274, 4.956, 17.266], [4.502, 8.331, 13.448], [4.098, 5.754, 12.193], [8.125, 7.718, 18.46], [3.276, 6.997, 13.18], [2.246, 9.782, 14.396], [8.376, 3.196, 18.578], [0.903, 8.668, 14.585], [5.158, 0.974, 14.383], [4.435, 7.34, 19.757], [7.027, 8.601, 14.268], [5.57, 6.29, 17.508], [1.626, 7.116, 14.038], [3.939, 10.28, 15.114], [2.695, 7.342, 17.546], [1.513, 2.436, 17.972], [1.692, 3.946, 15.464]]}, "structure_after_r2SCAN": {"cell_angstrom": [10.5, 10.5, 29.0], "elements": "Si O Si O O Si Si O Si O O O O Si O Si O O O O Si O Si O O Si Si Si O O O O Si O O Si O O O Si O O O Si O Si O O O O O O O Si Si O O O O O O O Si Si Si O Si O O Si O O O Hf O O O Hf Hf O Hf O O O O O O O O O O Hf O O O Hf O O O Hf O O O O O Hf O O O Hf O Hf O Hf Hf O Hf O O O O O Hf Hf O Hf Hf O O O Hf O Hf Hf O O Hf O O O Hf O Hf Hf O O O Ge O Ta O Ge O O O Ge Ge O Ge Ge O O O O O Ta O O O", "tags": "0000110001101111111110100001111010101101010011010100110011100000000011001221112122121221222111111121221122212212212212111222111122122112212221111111111111111111111111111", "positions_angstrom": [[4.75, 7.036, 8.496], [2.42, 5.132, 5.75], [0.911, 1.338, 6.015], [9.968, 1.146, 5.246], [8.18, 0.124, 12.186], [7.219, 5.589, 9.165], [4.015, 5.354, 6.128], [6.361, 6.863, 8.706], [9.177, 10.267, 5.679], [10.177, 7.524, 9.578], [6.398, 9.009, 11.248], [8.077, 5.046, 7.849], [8.317, 6.64, 16.414], [4.302, 0.916, 10.983], [6.112, 4.756, 10.072], [9.508, 9.671, 12.477], [2.96, 4.151, 10.062], [1.47, 1.973, 10.548], [4.536, 1.127, 9.386], [1.914, 8.903, 9.428], [1.786, 4.817, 9.152], [4.184, 5.686, 7.737], [3.035, 8.552, 10.567], [8.884, 2.545, 7.961], [4.571, 6.675, 5.34], [6.017, 2.934, 6.103], [1.333, 4.062, 6.344], [6.946, 0.036, 11.128], [2.404, 7.674, 11.749], [9.161, 8.288, 11.698], [3.59, 9.982, 11.152], [9.097, 10.41, 7.319], [0.1, 4.329, 11.523], [2.568, 8.235, 5.359], [3.625, 2.166, 11.78], [8.727, 3.839, 6.988], [0.159, 0.239, 12.034], [7.033, 0.674, 9.614], [7.56, 3.459, 5.898], [9.455, 6.918, 10.89], [10.188, 4.301, 6.351], [5.766, 0.991, 11.753], [1.618, 2.688, 5.509], [0.97, 7.788, 8.712], [1.826, 6.382, 8.769], [0.001, 1.513, 11.036], [4.386, 8.223, 7.436], [9.779, 2.894, 11.611], [6.209, 0.022, 7.355], [9.733, 0.86, 9.77], [0.701, 8.116, 7.177], [10.209, 9.089, 5.159], [0.379, 4.545, 9.921], [2.454, 3.108, 11.193], [6.171, 10.5, 5.725], [0.667, 1.459, 7.615], [8.286, 6.074, 10.234], [5.874, 3.746, 12.426], [4.184, 7.6, 9.895], [5.818, 1.536, 5.264], [7.659, 10.104, 5.149], [1.819, 3.884, 7.865], [4.148, 8.184, 5.813], [5.887, 1.155, 8.465], [1.2, 8.951, 5.873], [4.926, 4.071, 5.711], [9.696, 1.158, 8.205], [5.078, 9.391, 5.224], [10.069, 5.805, 11.939], [5.621, 5.104, 11.632], [1.77, 10.483, 5.885], [5.759, 2.565, 7.674], [1.656, 6.784, 19.735], [4.455, 1.938, 23.131], [0.455, 8.942, 21.543], [8.203, 5.48, 18.756], [6.369, 0.158, 19.811], [5.695, 8.792, 19.433], [7.121, 7.188, 22.028], [3.592, 5.773, 14.744], [4.458, 5.437, 23.13], [3.312, 0.189, 23.553], [6.856, 2.201, 17.873], [5.754, 7.187, 23.501], [10.169, 5.067, 14.821], [0.457, 5.44, 21.543], [5.706, 8.941, 21.545], [1.832, 0.444, 19.867], [0.502, 3.688, 23.498], [8.231, 1.938, 21.74], [8.234, 5.439, 21.738], [1.486, 5.359, 15.681], [7.05, 7.283, 19.931], [9.562, 3.517, 19.511], [6.955, 3.595, 19.982], [6.113, 5.379, 19.37], [6.356, 5.555, 14.889], [9.811, 7.478, 18.855], [8.562, 3.689, 23.551], [10.346, 5.37, 19.471], [5.703, 1.94, 21.544], [3.313, 7.19, 23.552], [4.885, 8.6, 16.028], [1.427, 9.611, 17.442], [0.452, 1.938, 21.54], [9.707, 1.938, 23.128], [3.311, 3.689, 23.556], [3.919, 9.355, 18.764], [5.753, 3.688, 23.5], [9.71, 8.938, 23.131], [6.968, 8.349, 17.718], [9.706, 5.438, 23.128], [0.505, 0.19, 23.5], [8.43, 4.63, 15.432], [1.87, 3.689, 22.027], [2.983, 8.94, 21.741], [0.592, 2.092, 19.412], [5.706, 5.438, 21.543], [0.466, 7.496, 15.972], [8.988, 3.55, 16.892], [1.611, 3.933, 19.824], [8.564, 0.191, 23.555], [4.457, 8.939, 23.13], [7.12, 0.189, 22.03], [4.553, 4.069, 19.317], [1.154, 7.734, 17.88], [6.54, 7.386, 15.83], [4.102, 1.621, 18.203], [2.98, 1.94, 21.742], [2.984, 5.438, 21.741], [2.996, 2.546, 16.337], [5.753, 0.19, 23.502], [1.87, 0.188, 22.026], [3.094, 5.501, 18.852], [9.982, 9.141, 13.932], [8.232, 8.939, 21.747], [1.872, 7.189, 22.027], [9.494, 1.229, 18.608], [8.563, 7.186, 23.554], [0.504, 7.19, 23.499], [7.119, 3.689, 22.027], [0.72, 5.371, 17.669], [6.009, 2.388, 13.795], [5.611, 2.106, 19.404], [6.531, 6.371, 12.111], [1.547, 3.985, 12.227], [3.315, 0.467, 16.128], [6.192, 7.966, 12.663], [7.664, 2.99, 14.454], [2.754, 0.178, 18.224], [4.84, 3.198, 15.256], [4.828, 4.961, 15.8], [3.386, 4.433, 16.967], [4.506, 8.082, 13.325], [4.085, 5.555, 11.991], [8.231, 7.153, 18.196], [3.267, 6.708, 13.065], [2.26, 9.299, 14.291], [8.492, 2.628, 18.273], [0.884, 8.25, 14.479], [5.187, 0.476, 14.172], [4.554, 6.781, 19.453], [7.082, 8.297, 14.103], [5.674, 5.737, 17.22], [1.608, 6.707, 13.868], [4.031, 9.731, 14.889], [2.748, 6.801, 17.26], [1.644, 1.929, 17.693], [1.781, 3.44, 15.183]]}, "run_times": ["melt and quench of 2 cells with the learned potential PET-MAD, 64 runs (169 atoms): 2,138 to 6,758 s each on 4 vCPUs (AMD EPYC, Intel Xeon).", "r²SCAN relaxation, 127 runs (169 atoms): 109 to 902 s each on 16 vCPUs (AMD EPYC, Intel Xeon).", "HSE06 single point, 4 runs (169 atoms): 449 to 876 s each on 16 vCPUs (AMD EPYC, Intel Xeon)."]}